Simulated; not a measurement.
{"formula": "VF3", "space_group": "C2/c", "property": "band gap", "method": {"name": "HSE06, without phonons or spin–orbit coupling", "program": "dft", "known_error": "In our tests on 44 magnetic insulators of 3d metals, HSE06 missed the measured gap, mostly an edge of absorption, by 0.7 eV on average, and was usually too wide."}, "notes": ["Those differ slightly, which adds to the error of any difference between the runs, and can by itself fail a check.", "Excitations within a partly filled d shell can absorb light far below this gap.", "The remaining notes are on the crystal's structure and ground state.", "The crystal's structure is within 0.1 Å of space group R-3c.", "r²SCAN+U can choose the wrong magnetic order, or give one to a crystal that really has none.", "With a U, an order of the d orbitals can distort a crystal far more than it really does."], "caution": "The crystal's structure or ground state is in some doubt; see the notes after the results.", "values": {"band_gap_eV": 2.9, "gap_type": "direct", "valence_top_at": "Γ", "conduction_bottom_at": "Γ", "least_direct_gap_eV": 2.9, "sizes_of_the_largest_moments_within_atomic_spheres_μB": {"V": 1.54}}, "structure": {"cell": {"a": 8.758, "b": 5.115, "c": 5.327, "beta": 122.69}, "sites": [["V", "4c", 0.25, 0.25, 0], ["F", "4e", 0, 0.6361, 0.25], ["F", "8f", 0.1937, 0.0658, 0.2527]], "relaxed_in": "r²SCAN+U (U = 1 eV on V)", "starting_structure": "a calculated one from the Open Quantum Materials Database"}, "ground_state": {"method": "r²SCAN+U", "program": "dft", "energy_above_hull_meV_per_atom": 0, "band_gap_eV": 1.27, "magnetic_order": "ferromagnetic", "kind_of_order_is_decided_in_this_method": false}, "notes_on_the_results": {"notes": ["Both edges belong to the majority spin.", "The remaining notes are on the crystal's structure and ground state.", "The crystal's relaxation began in space group R-3m with 4 atoms in the primitive cell, and didn't keep that symmetry.", "The magnetic order is undecided, since an order that lay near or below parallel spins in rougher runs has no final run on this structure.", "The gap depends on the magnetic order: on the k-points of the final runs in r²SCAN+U, an order with opposed spins at +11.9 meV per V has a gap about 0.4 eV wider than the given order's."]}, "run_times": {"this_property": ["HSE06 single point with band energies (8 atoms, 4×4×4 k-mesh, bands at 2 k-points, spin-polarised): 31 s on 16 vCPUs (Intel Xeon).", "PBEsol+U single point (8 atoms, 3×3×3 k-mesh, spin-polarised): 6 s on 4 vCPUs (Intel Xeon).", "PBEsol+U single point (8 atoms, 3×3×3 k-mesh, spin-polarised): 3 s on 16 vCPUs (Intel Xeon).", "PBEsol+U search for the lowest filling of the orbitals (8 atoms, 3×3×3 k-mesh, spin-polarised, light settings): 21 s on 4 vCPUs (Intel Xeon).", "HSE06 single point with band energies (8 atoms, 4×4×4 k-mesh, bands at 2 k-points, spin-polarised): 2.7 min on 16 vCPUs (Intel Xeon).", "Together these used 54 vCPU-minutes."]}}